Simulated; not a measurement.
{"material": "amorphous SiO₂/largely crystalline HfO₂ with an oxide layer of 75% Sr and 25% Ba", "family": "dipole layers between amorphous silica and largely crystalline hafnia", "design": {"dopant": "Ba", "codopant": "Sr", "share": 75}, "added_cations_1e14_per_cm2": {"Ba": 1.81, "Sr": 5.44}, "method": "Learned potentials made this structure. NEP89 quenched the two films, and PET-MAD relaxed them, and then, with every mass set to 25 u, melted the middle of the stack at 5000 K, held it at 3200 K for 4.5 ps, cooled it to 1400 K in 9 ps and then to 100 K, and relaxed it. r²SCAN at 500 eV (PAW, Γ point, dipole correction) then relaxed it for up to 12 steps, towards 0.12 eV/Å. Atoms tagged 0 stayed where the potentials put them, and those tagged 2 moved as one body. The undoped stacks' and crystalline oxides' values were calculated beforehand in the DFT code, with the same PAW files. A threshold shift is the vacuum step of a blank, which is the same stack with a layer of HfO₂, less this stack's.", "check_against_measurements": "This method missed its check: for six elements, differences between mean shifts were 0.32 V off, where 0.25 was allowed and predicting no change gives 0.44. That supports a large change's direction, and not its size. The other quantities are unchecked. No measured shift was compared for Ba. Measured with Sr alone, in other stacks: the most negative of five caps of unknown dose (Kirsch et al., Applied Physics Letters, 2008), whose shifts were 0.25 to 0.6 V in size (Sivasubramani et al., VLSI Symposium 2007).", "limits": "There is no silicon channel, gate metal or fixed charge, and the layer was put at the interface by hand. The potentials have no explicit long-range electrostatics. PET-MAD's energies favour large dipoles more than r²SCAN's do, so it probably exaggerates differences between layers. The slab's free faces can set its gap. The melt's height is fixed by an assumed volume for each oxide, which the added thickness mostly repeats.", "note": "This is one small glass. Its step scatters from glass to glass by 0.6 to 1.2 V, depending on the layer, so only the mean of many is a prediction. A state's shares are as the DFT code divides it among the atoms, and another division would give other shares.", "zero_of_the_shifts": "The blank only adds HfO₂ to HfO₂, which should shift nothing, yet its vacuum step lies 0.26 ± 0.05 V from that of the stack with no layer, for an unknown cause. So the zero of these shifts is unsure by about that much, and those from the blank were mostly more negative than the measured ones.", "threshold_shift_of_all_cells_V": {"mean": -1.08, "standard_error": 0.088, "cells": 127, "mean_from_the_stack_with_no_layer": -0.823}, "r2SCAN": {"vacuum_step_hafnia_less_silica_eV": 0.973, "slab_gap_eV": 3.117, "highest_filled_state_shares": {"Si": 0.0, "O": 0.95, "Hf": 0.04, "Sr": 0.01, "Ba": 0.0}, "lowest_empty_state_shares": {"Si": 0.23, "O": 0.7, "Hf": 0.0, "Sr": 0.05, "Ba": 0.02}, "threshold_shift_V": -2.814, "largest_force_left_eV_per_angstrom": 0.389, "dopants": {"Ba": {"effective_coordination_number": 4.85, "oxygen_bond_angstrom": 2.637, "share_of_its_oxygens_on_Si": 0.8, "share_of_its_oxygens_on_Hf": 0.5}, "Sr": {"effective_coordination_number": 4.81, "oxygen_bond_angstrom": 2.513, "share_of_its_oxygens_on_Si": 0.65, "share_of_its_oxygens_on_Hf": 0.43}}, "Si_O_Si_bridges": 42, "oxygens_on_one_Si": 13, "O_O_bonds": 0}, "structure_from_the_learned_potentials": {"cell_angstrom": [10.5, 10.5, 29.0], "elements": "Si O O O O Si Si O O O Si O Si O O Si Si O Si Si O O O O O O O Si O O Si O O O O O O O Si O Si Si O O Si O Si O O O O Si O O O O Si O O O Si O O Si O O Si O O Si Si Si O O O O Hf O O Hf Hf O O O O O Hf O O O O O Hf O O O Hf O O O O O O Hf O O Hf Hf Hf O O O O O Hf O O Hf Hf Hf O O Hf O O Hf O O O O Hf Hf O O Hf O Hf O Hf Hf O Hf Hf O O Sr O Ba Sr O O O Sr Sr Sr O O O Ba Sr", "tags": "1111101001001000110101010100110100111100100110101001001000011110010110111121112112111211121211222122111121221212211111122222212121221122221222221111111111111111", "positions_angstrom": [[0.502, 3.975, 10.818], [10.081, 7.091, 13.096], [2.494, 0.319, 11.636], [9.163, 9.738, 14.988], [10.159, 4.006, 12.31], [1.683, 9.349, 5.774], [9.377, 6.435, 9.508], [3.358, 4.165, 8.37], [4.925, 0.256, 5.532], [8.766, 7.447, 10.657], [9.61, 0.079, 5.958], [5.833, 0.377, 7.998], [2.906, 1.9, 11.369], [0.012, 7.313, 8.65], [5.95, 8.423, 5.202], [5.747, 9.278, 8.268], [8.709, 2.379, 9.887], [4.15, 7.566, 14.5], [7.364, 8.308, 6.046], [8.527, 4.096, 12.345], [2.105, 6.207, 7.617], [4.218, 5.3, 13.166], [8.967, 1.576, 5.78], [7.697, 7.471, 15.354], [4.511, 8.769, 7.323], [5.508, 8.68, 9.74], [7.072, 8.589, 7.63], [4.584, 9.181, 5.729], [8.383, 1.003, 10.578], [1.701, 2.951, 11.551], [1.116, 0.447, 8.079], [3.989, 2.182, 12.5], [8.209, 4.13, 6.47], [3.106, 8.949, 5.051], [1.243, 9.04, 14.167], [2.912, 8.748, 10.029], [7.962, 3.561, 10.811], [6.59, 9.961, 14.651], [8.014, 2.541, 6.702], [8.266, 6.064, 8.371], [7.793, 8.896, 14.574], [0.682, 6.831, 7.246], [0.907, 7.991, 6.167], [2.162, 5.415, 18.083], [8.642, 7.154, 12.318], [1.533, 2.036, 8.064], [1.82, 9.67, 10.754], [8.243, 2.182, 8.274], [1.758, 4.97, 10.14], [2.145, 10.183, 7.086], [6.48, 2.259, 6.294], [0.449, 3.092, 16.664], [10.131, 0.107, 7.516], [10.202, 5.732, 6.59], [7.669, 3.393, 13.472], [7.892, 6.78, 5.877], [8.597, 5.654, 6.821], [3.987, 2.076, 7.104], [8.492, 9.428, 5.639], [9.947, 5.215, 10.253], [3.748, 6.819, 13.144], [3.926, 6.403, 9.562], [10.282, 2.809, 9.876], [5.31, 1.259, 6.736], [0.48, 10.253, 5.08], [3.496, 2.008, 9.802], [3.064, 2.584, 8.302], [0.958, 10.359, 9.563], [4.468, 7.64, 11.877], [2.675, 5.5, 8.937], [4.205, 7.827, 10.304], [0.931, 8.008, 13.022], [2.604, 10.419, 16.024], [7.683, 2.607, 19.684], [1.944, 9.252, 22.135], [0.136, 0.034, 20.342], [8.88, 0.857, 19.438], [4.745, 1.942, 17.538], [8.943, 9.252, 22.134], [3.768, 0.245, 17.665], [0.492, 10.214, 15.868], [3.695, 8.926, 23.948], [4.853, 6.077, 17.776], [2.164, 0.135, 18.867], [3.495, 2.532, 19.758], [1.94, 1.28, 21.934], [1.79, 6.326, 19.799], [0.141, 5.06, 20.313], [0.629, 8.418, 16.898], [5.443, 4.001, 22.134], [3.647, 5.491, 20.338], [8.944, 4.004, 22.137], [6.472, 9.484, 18.684], [10.261, 2.477, 19.771], [3.693, 1.233, 23.888], [0.192, 6.485, 23.899], [3.695, 10.365, 22.417], [8.698, 9.006, 18.925], [7.194, 6.484, 23.893], [1.945, 4.004, 22.132], [5.489, 3.937, 18.946], [7.215, 0.055, 20.374], [4.874, 0.04, 19.449], [5.696, 1.967, 19.503], [0.196, 3.674, 23.947], [6.572, 7.638, 19.53], [5.443, 7.78, 23.524], [0.193, 10.367, 22.418], [5.511, 5.86, 19.634], [7.192, 3.674, 23.949], [8.912, 5.95, 18.354], [0.193, 8.928, 23.947], [8.941, 1.28, 21.937], [3.952, 4.187, 15.953], [3.646, 3.985, 17.855], [9.498, 3.388, 17.418], [1.705, 2.754, 17.738], [9.07, 4.085, 19.346], [8.622, 7.181, 19.868], [8.943, 7.78, 23.525], [8.945, 6.532, 21.94], [3.695, 6.484, 23.896], [5.443, 2.529, 23.523], [5.441, 1.279, 21.938], [0.193, 1.234, 23.89], [1.654, 1.808, 19.773], [7.192, 8.925, 23.948], [0.749, 8.801, 11.568], [5.441, 6.527, 21.94], [7.43, 5.286, 20.318], [8.944, 2.529, 23.523], [1.943, 7.781, 23.528], [0.732, 4.397, 15.737], [2.373, 8.057, 19.019], [0.194, 5.119, 22.425], [5.444, 9.251, 22.132], [3.694, 5.118, 22.423], [7.194, 1.233, 23.895], [0.602, 9.166, 18.833], [7.194, 5.116, 22.422], [1.942, 6.532, 21.943], [1.944, 2.529, 23.52], [7.195, 10.367, 22.421], [3.693, 3.675, 23.948], [0.105, 7.619, 20.015], [3.03, 7.447, 16.822], [5.016, 9.246, 17.21], [7.924, 1.643, 15.607], [8.967, 9.622, 9.633], [0.304, 1.803, 15.613], [7.971, 5.685, 12.389], [7.852, 8.406, 12.917], [5.761, 5.855, 15.52], [2.403, 3.75, 14.158], [9.815, 6.408, 16.216], [7.265, 0.732, 17.983], [2.132, 6.907, 12.85], [10.182, 0.281, 17.718], [5.477, 3.938, 11.487], [4.267, 9.994, 14.225]]}, "structure_after_r2SCAN": {"cell_angstrom": [10.5, 10.5, 29.0], "elements": "Si O O O O Si Si O O O Si O Si O O Si Si O Si Si O O O O O O O Si O O Si O O O O O O O Si O Si Si O O Si O Si O O O O Si O O O O Si O O O Si O O Si O O Si O O Si Si Si O O O O Hf O O Hf Hf O O O O O Hf O O O O O Hf O O O Hf O O O O O O Hf O O Hf Hf Hf O O O O O Hf O O Hf Hf Hf O O Hf O O Hf O O O O Hf Hf O O Hf O Hf O Hf Hf O Hf Hf O O Sr O Ba Sr O O O Sr Sr Sr O O O Ba Sr", "tags": "1111101001001000110101010100110100111100100110101001001000011110010110111121112112111211121211222122111121221212211111122222212121221122221222221111111111111111", "positions_angstrom": [[0.507, 3.85, 10.666], [10.089, 7.073, 13.132], [2.517, 0.253, 11.605], [9.054, 9.956, 14.459], [10.159, 4.199, 12.081], [1.683, 9.349, 5.774], [9.475, 6.283, 9.417], [3.358, 4.165, 8.37], [4.925, 0.256, 5.532], [8.987, 7.148, 10.688], [9.61, 0.079, 5.958], [5.833, 0.377, 7.998], [2.902, 1.84, 11.35], [0.012, 7.313, 8.65], [5.95, 8.423, 5.202], [5.747, 9.278, 8.268], [8.584, 2.367, 9.877], [4.112, 7.634, 14.421], [7.364, 8.308, 6.046], [8.53, 4.125, 12.2], [2.105, 6.207, 7.617], [4.334, 5.349, 13.038], [8.967, 1.576, 5.78], [7.686, 7.595, 14.9], [4.511, 8.769, 7.323], [5.514, 8.668, 9.731], [7.072, 8.589, 7.63], [4.584, 9.181, 5.729], [7.93, 1.107, 10.565], [1.672, 2.867, 11.48], [1.116, 0.447, 8.079], [3.945, 2.135, 12.508], [8.209, 4.13, 6.47], [3.106, 8.949, 5.051], [1.311, 8.945, 14.142], [2.907, 8.735, 9.89], [7.986, 3.728, 10.639], [6.459, 10.007, 14.189], [8.014, 2.541, 6.702], [8.266, 6.064, 8.371], [7.718, 9.033, 14.159], [0.682, 6.831, 7.246], [0.907, 7.991, 6.167], [1.556, 5.784, 17.676], [8.683, 7.072, 12.321], [1.533, 2.036, 8.064], [1.852, 9.617, 10.698], [8.243, 2.182, 8.274], [1.828, 4.935, 10.194], [2.145, 10.183, 7.086], [6.48, 2.259, 6.294], [0.058, 3.367, 16.277], [10.131, 0.107, 7.516], [10.202, 5.732, 6.59], [7.683, 3.264, 13.2], [7.892, 6.78, 5.877], [8.597, 5.654, 6.821], [3.987, 2.076, 7.104], [8.492, 9.428, 5.639], [10.095, 4.876, 9.65], [3.776, 6.833, 13.087], [3.933, 6.4, 9.537], [10.206, 2.493, 10.036], [5.31, 1.259, 6.736], [0.48, 10.253, 5.08], [3.502, 1.974, 9.786], [3.064, 2.584, 8.302], [0.956, 10.35, 9.568], [4.382, 7.743, 11.833], [2.675, 5.5, 8.937], [4.198, 7.832, 10.252], [0.98, 7.92, 13.008], [2.214, 10.907, 15.651], [7.099, 2.884, 19.192], [1.361, 9.546, 21.776], [-0.384, 0.367, 19.984], [8.33, 1.12, 19.069], [4.268, 2.343, 17.324], [8.36, 9.546, 21.775], [3.288, 0.664, 17.356], [0.192, 10.486, 15.586], [3.112, 9.22, 23.589], [4.332, 6.478, 17.548], [1.677, 0.445, 18.539], [2.933, 2.834, 19.52], [1.357, 1.574, 21.575], [1.234, 6.63, 19.449], [-0.472, 5.368, 19.929], [0.248, 8.719, 16.622], [4.86, 4.295, 21.775], [3.05, 5.742, 19.964], [8.361, 4.298, 21.778], [5.979, 9.814, 18.34], [9.689, 2.766, 19.333], [3.11, 1.527, 23.529], [-0.391, 6.78, 23.539], [3.112, 10.659, 22.058], [8.201, 9.31, 18.646], [6.611, 6.778, 23.534], [1.362, 4.298, 21.773], [4.915, 4.304, 18.716], [6.641, 0.399, 20.006], [4.361, 0.376, 19.097], [5.041, 2.349, 19.364], [-0.387, 3.968, 23.588], [6.06, 7.97, 19.207], [4.86, 8.074, 23.165], [-0.39, 10.661, 22.059], [4.962, 6.221, 19.387], [6.609, 3.968, 23.59], [8.272, 6.236, 17.948], [-0.39, 9.222, 23.588], [8.358, 1.574, 21.578], [3.611, 4.552, 15.767], [3.118, 4.356, 17.617], [9.111, 3.802, 16.975], [1.259, 3.053, 17.417], [8.498, 4.373, 18.94], [8.092, 7.46, 19.513], [8.36, 8.074, 23.165], [8.362, 6.826, 21.581], [3.112, 6.778, 23.537], [4.86, 2.823, 23.164], [4.858, 1.573, 21.578], [-0.39, 1.528, 23.531], [1.075, 2.088, 19.449], [6.609, 9.22, 23.589], [0.799, 8.736, 11.544], [4.858, 6.821, 21.581], [6.88, 5.583, 19.967], [8.36, 2.823, 23.164], [1.36, 8.075, 23.168], [0.474, 4.588, 15.3], [1.896, 8.354, 18.752], [-0.389, 5.413, 22.066], [4.861, 9.545, 21.772], [3.111, 5.412, 22.063], [6.611, 1.527, 23.535], [0.133, 9.461, 18.533], [6.611, 5.41, 22.063], [1.359, 6.826, 21.584], [1.361, 2.823, 23.16], [6.612, 10.661, 22.061], [3.11, 3.969, 23.588], [-0.425, 7.898, 19.654], [2.611, 7.778, 16.503], [4.538, 9.687, 16.779], [7.653, 1.72, 15.296], [9.019, 9.653, 10.482], [-0.121, 2.053, 15.282], [7.928, 5.665, 12.468], [7.964, 8.496, 12.512], [5.63, 6.057, 15.596], [2.271, 3.94, 13.924], [9.688, 6.52, 16.048], [6.953, 0.832, 17.51], [2.135, 6.779, 12.823], [9.764, 0.536, 17.335], [5.509, 3.802, 11.499], [4.096, 10.108, 14.158]]}, "run_times": ["melt and quench of 2 cells with the learned potential PET-MAD, 64 runs (160 atoms): 2,636 to 7,212 s each on 4 vCPUs (AMD EPYC, Intel Xeon).", "r²SCAN relaxation, 127 runs (160 atoms): 93 to 1,221 s each on 16 vCPUs (AMD EPYC, Intel Xeon).", "HSE06 single point, 4 runs (160 atoms): 686 to 1,504 s each on 16 vCPUs (AMD EPYC, Intel Xeon)."]}